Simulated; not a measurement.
{"formula": "SrCaAs2", "space_group": "P-62m", "property": "lattice thermal conductivity", "of": {"temperature_K": 600}, "method": {"name": "the phonons' Boltzmann equation with three-phonon, four-phonon and isotope scattering, and wave-like tunnelling between branches, on forces from r²SCAN+rVV10", "program": "The DFT code, phono3py 4.13 and FourPhonon 1.3, with our own scripts for the force constants", "known_error": "In our test of r²SCAN near 300 K on 44 crystals that are bonded in three dimensions, it lay typically 13% above single crystals' measured values and 50% above polycrystals', and one in ten was off by a factor of 2."}, "notes": ["Sr and Ca are ordered here on sites with like surroundings, over which a real sample may mix them at random. The conductivity is the ordered model's. Scattering by disorder is left out, so the disordered alloy's may be several times lower, above all where it mixes unlike masses.", "The conductivity is a mean over directions, for the perfect lattice as it is at 0 K, whether or not that survives to this temperature.", "The force constants were fitted to the forces in 90 randomly displaced supercells, with Born charges found by perturbation theory with r²SCAN.", "The strongest bonds set the cubic forces' share, which says little of a loosely held atom.", "The carriers' medians are weighted by the heat that each mode carries, and that of the free path needn't be the product of the other two. These medians follow whichever modes still carry the heat, so more scattering can raise them.", "Branches are counted from the lowest at each wavevector.", "The phonons' mesh has 891 wavevectors, and a listed mode's share of the heat is that of all its equivalent wavevectors together. The modes nearest Γ also stand for the longer waves that the mesh misses, so their shares, and those of the lowest frequencies, depend on the mesh.", "Tunnelling between branches is in the conductivity, and is left out of the shares of the heat and of the medians.", "An element's sites are numbered in the order in which the structure lists them.", "Wavevectors q are in the reciprocal axes of the conventional cell."], "caution": "The crystal's structure or ground state is in some doubt; see the notes after the results.", "values": {"conductivity_W_per_m_K": 2.1, "conductivity_by_axis_W_per_m_K": {"a": 2.1, "b": 2.1, "c": 2.1}, "isotopically_pure_conductivity_W_per_m_K": 2.1, "conductivity_in_100_nm_grains_W_per_m_K": 1.5, "frequency_below_which_heat_is_carried_in_100_nm_grains_cm-1": {"50%": 58, "90%": 109}, "percent_of_heat_by_the_lowest_three_branches_in_100_nm_grains": 68, "lattice_thermal_diffusivity_mm2_per_s": 1.4, "isochoric_heat_capacity_MJ_per_m3_K": 1.45, "heat_carriers": {"median_free_path_nm": 20, "median_speed_km_per_s": 2.5, "median_lifetime_ps": 6.9, "percent_of_heat_capacity_that_carries_half_the_heat": 1.0}, "frequency_below_which_heat_is_carried_cm-1": {"50%": 47, "90%": 97}, "percent_of_heat_by_frequency_cm-1": {"0 to 20": 15, "20 to 40": 26, "40 to 60": 23, "60 to 80": 18, "80 to 100": 11, "100 to 120": 3, "120 to 140": 2, "over 140": 4}, "percent_of_heat_by_branch": {"1": 24, "2": 21, "3": 31, "4": 4, "5": 3, "6": 3, "7 to 36": 14}, "modes_that_carry_the_most_heat": [{"branch": 2, "at": "q = (1/9, 0, 1/11)", "equivalent_wavevectors": 12, "frequency_cm-1": 20, "speed_km_per_s": 2.6, "lifetime_ps": 77, "percent_of_heat": 7.3}, {"branch": 3, "at": "q = (1/9, 0, 0)", "equivalent_wavevectors": 6, "frequency_cm-1": 24, "speed_km_per_s": 4.5, "lifetime_ps": 46, "percent_of_heat": 7.2}, {"branch": 1, "at": "q = (1/9, 0, 0)", "equivalent_wavevectors": 6, "frequency_cm-1": 13, "speed_km_per_s": 2.5, "lifetime_ps": 87, "percent_of_heat": 4.5}, {"branch": 3, "at": "q = (0, 0, 1/11)", "equivalent_wavevectors": 2, "frequency_cm-1": 24, "speed_km_per_s": 4.7, "lifetime_ps": 70, "percent_of_heat": 4.1}, {"branch": 3, "at": "q = (1/9, 0, 1/11)", "equivalent_wavevectors": 12, "frequency_cm-1": 34, "speed_km_per_s": 4.5, "lifetime_ps": 9.6, "percent_of_heat": 2.6}, {"branch": 3, "at": "q = (1/9, 1/9, 0)", "equivalent_wavevectors": 6, "frequency_cm-1": 42, "speed_km_per_s": 4.4, "lifetime_ps": 13, "percent_of_heat": 1.5}, {"branch": 3, "at": "q = (2/9, 1/9, 1/11)", "equivalent_wavevectors": 24, "frequency_cm-1": 66, "speed_km_per_s": 3.9, "lifetime_ps": 5.1, "percent_of_heat": 1.5}, {"branch": 3, "at": "q = (2/9, 1/9, 0)", "equivalent_wavevectors": 12, "frequency_cm-1": 62, "speed_km_per_s": 4.0, "lifetime_ps": 8.6, "percent_of_heat": 1.4}], "heat_capacity_weighted_anharmonic_linewidth_percent_of_frequency": 3.5, "cubic_forces_at_classical_thermal_displacements_percent_of_harmonic": 29, "four_phonon_percent_of_heat_carrying_phonons_scattering": 8, "tunnelling_percent_of_conductivity": 9}, "structure": {"cell": {"a": 8.027, "c": 6.083}, "sites": [["Sr", "3f", 0.3544, 0, 0], ["Ca", "3g", 0.6856, 0, 0.5], ["As", "2e", 0, 0, 0.2118], ["As", "4h", "1/3", "2/3", 0.2946]], "relaxed_in": "r²SCAN+rVV10", "starting_structure": "a calculated one, made by putting other elements into a structure from the Materials Project or the Crystallography Open Database and relaxing it with the learned potential PET-OMat"}, "ground_state": {"method": "r²SCAN+rVV10", "program": "dft", "energy_above_hull_meV_per_atom": 9, "magnetic_order": "none"}, "notes_on_the_results": {"notes": ["The conductivity would be 9% higher without four-phonon scattering, and unchanged in the relaxation-time approximation.", "Our own correction for the longest sound waves, which phono3py's mesh samples poorly, gives 11% of the conductivity.", "The grains' walls are taken to scatter every phonon. The conductivity in grains includes 0.19 W/(m K) of tunnelling, which was calculated again with the walls' scattering added to the modes' widths.", "Tunnelling isn't calculated again for the mean values without four-phonon scattering and with one isotope of each element, but is held at 0.19 W/(m K).", "By the fitted force constants, the lowest optical mode at Γ is 92 cm⁻¹, moving the atoms mostly along c, with 99% of its kinetic energy on As (71% on As1 and 28% on As2); and the lowest mode of the waves that double the cell, at M, is 61 cm⁻¹, moving the atoms mostly perpendicular to c, with 54% of its kinetic energy on As (49% on As2), 35% on Sr and 10% on Ca. A mode can be low because its atoms are heavy, so these shares needn't show which atom is held most loosely.", "A separate calculation of its harmonic spectrum, by frozen waves, found no imaginary mode at its own wavevectors.", "The remaining notes are on the crystal's structure and ground state.", "The crystal lies 9 meV per atom above another structure of this formula, one from our own calculations in space group P6_3/mmc.", "In r²SCAN+rVV10, a gap as narrow as this crystal's is often half the real one, or less."]}, "run_times": {"this_property": ["Drawing of randomly displaced supercells: 2 s on 4 vCPUs (AMD EPYC).", "r²SCAN+rVV10 single point, 94 runs: from 18 s (36 atoms, 16 k-points) to 94 s (60 atoms, 36 k-points) on 16 vCPUs (AMD EPYC), summing to 57 min.", "r²SCAN DFPT permittivity and Born charges with their ground state (12 atoms, 80 k-points, 288-point k-mesh for the density and further k-points of its own for the field's response): 2.0 min on 16 vCPUs (AMD EPYC).", "phono3py and FourPhonon, phonon Boltzmann transport with three-phonon scattering and randomly sampled four-phonon processes, after a fit of force constants to given forces (12 atoms, 891 three-phonon q-points): 3.8 min on 16 vCPUs (AMD EPYC).", "Together these used 17 vCPU-hours."]}}